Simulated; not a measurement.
{"material": "amorphous Ge₂₄Se₆₅Te₁₁", "family": "selector and phase-change alloys", "design": {"base": "Se", "second": "Te", "second_percent": 11, "third": "Ge", "third_percent": 24, "fourth": null, "fourth_percent": 0}, "nominal_atomic_percent": {"Ge": 24.0, "Se": 65.0, "Te": 11.0}, "method": "One cell of this glass, which learned potentials quenched from the melt and DFT then relaxed. One cell's values scatter about the glass's. The melts were cooled under a load, which was chosen to bring six trial glasses near their measured densities. So fast a quench leaves more disorder than a real glass has, and the composition may really crystallise or unmix. VASP then calculated the cells in r²SCAN+rVV10 at one k-point, without spin. A learned potential proposes how the ions follow a strain or a field, and directions in which it slides are pinned. That can leave one cell's modulus a fifth too high. The moduli are Voigt's averages, an upper bound. Neighbours are counted within 0.4 Å of the sum of their covalent radii but not across four-membered rings, and their means are over the atoms. The mean bond length averages each kind of bond's median. The formation energy is from the elements' crystals and molecules, with no correction. The electrons' responses are plain r²SCAN's. The spectrum is of independent electrons on a finer mesh, with the empty bands raised by HSE06's shift. Tauc's line is fitted where α is 100,000 to 400,000 per cm. The index is at 1550 nm, from that spectrum alone. The index leaves out the defects' absorption, below the Tauc gap or under 0.25 eV in r²SCAN. A nearly gapless cell's index can be a fifth from the others'.", "check_against_measurements": {"summary": "Against measurements on chalcogenide films and glasses, this method's mean error, and its root-mean-square error in a change, were: density 3% low and 4% (32 cases, and 1 with no value); Young's modulus 14% low and 20% (32 cases); index 7% high and 11% (18 cases); dielectric constant κ 4% high and 24% (8 cases, and 2 with no value); Tauc gap 22% low and 29% (27 cases). Over amorphous materials of all sorts, they were 1% high and 2% for 50 bond lengths, and 1% high and 13% for 53 coordination numbers. Between like materials the Tauc gap did no better than predicting no change. There were too few cases to judge dielectric constant κ. No formation energy or thermal conductivity was compared.", "properties": {"density": {"bar": "met", "least_change_taken_as_resolved": "10%"}, "Young's modulus": {"bar": "missed, with an error in a change of 20%, against a bar of 13% and 44% for predicting no change", "least_change_taken_as_resolved": "22%"}, "refractive index": {"bar": "missed, with an error in a change of 11%, against a bar of 3.5% and 22% for predicting no change", "least_change_taken_as_resolved": "13%"}, "mean bond length": {"bar": "missed, with an error in a change of 2.7% among films, against a bar of 2% and 22% for predicting no change", "least_change_taken_as_resolved": "4%"}, "mean coordination number": {"bar": "missed, with an error in a change of 13% (15% among films), against a bar of 10% and 69% for predicting no change", "least_change_taken_as_resolved": "17%"}}, "failed": {"Tauc gap, between like materials": "an error in a change of 29%, against a bar of 9% and 24% for predicting no change"}}, "atoms_in_the_cell": {"Ge": 24, "Se": 65, "Te": 11}, "density_g_per_cm3": 4.349, "youngs_modulus_gpa": 15.734, "mean_coordination": 2.52, "mean_bond_length_angstrom": 2.42, "formation_energy_ev_per_atom": -0.132, "static_dielectric_constant": 9.082, "refractive_index": 2.616, "tauc_gap_ev": 1.425, "bulk_modulus_gpa": 12.025, "shear_modulus_gpa": 6.137, "electronic_dielectric_constant": 6.606, "hse06_gap_between_levels_at_gamma_ev": 1.669, "failures": [], "structure_from_the_learned_potential": {"cubic_cell_side_angstrom": 14.609, "positions_angstrom": {"Ge": [[7.97, 4.328, 11.581], [0.837, 4.668, 0.594], [4.175, 2.17, 7.709], [12.919, 2.262, 8.768], [8.914, 8.526, 5.528], [2.849, 10.374, 1.959], [12.197, 5.531, 14.493], [6.077, 11.57, 2.972], [11.508, 9.747, 3.692], [10.256, 12.941, 14.456], [5.896, 6.84, 6.912], [3.897, 3.251, 0.903], [14.491, 10.038, 3.828], [14.4, 13.276, 11.798], [8.091, 8.725, 8.899], [11.286, 5.807, 11.628], [0.793, 1.873, 2.534], [1.565, 13.188, 3.79], [7.592, 11.41, 10.357], [6.974, 4.19, 14.391], [7.73, 14.032, 1.276], [2.645, 7.719, 8.497], [14.243, 5.855, 9.168], [1.424, 0.829, 9.651]], "Se": [[6.386, 5.73, 12.674], [14.437, 2.319, 10.622], [4.668, 4.913, 2.445], [13.341, 0.804, 6.906], [1.586, 14.222, 13.102], [9.501, 5.427, 10.135], [10.835, 1.808, 9.795], [7.471, 9.887, 1.947], [1.286, 8.699, 2.511], [9.87, 7.866, 7.592], [14.32, 6.58, 14.439], [0.932, 11.532, 5.358], [12.806, 7.21, 10.494], [12.402, 14.515, 12.3], [2.997, 1.286, 1.868], [5.549, 11.313, 11.608], [12.255, 3.912, 12.712], [6.633, 12.69, 5.041], [11.914, 5.009, 2.156], [12.321, 14.092, 14.597], [13.094, 8.504, 4.94], [0.67, 3.554, 4.193], [8.7, 9.366, 11.095], [7.565, 1.25, 2.84], [9.744, 6.938, 3.92], [2.698, 4.366, 13.799], [1.497, 4.939, 10.366], [10.388, 10.662, 13.811], [12.878, 11.309, 2.6], [2.683, 6.968, 10.731], [4.522, 2.956, 5.51], [13.045, 11.243, 7.595], [14.262, 0.014, 3.403], [9.523, 12.637, 2.061], [14.175, 11.018, 12.499], [6.537, 8.74, 5.575], [10.098, 3.124, 6.187], [7.053, 5.015, 1.988], [10.468, 8.316, 2.148], [4.79, 3.624, 9.497], [9.029, 3.421, 13.535], [3.591, 6.359, 6.759], [0.38, 7.626, 7.761], [5.551, 13.104, 1.239], [10.617, 7.033, 13.556], [3.392, 14.333, 4.71], [14.244, 2.617, 0.611], [6.837, 3.201, 5.865], [1.847, 1.863, 7.579], [13.058, 4.402, 7.695], [4.163, 10.549, 3.908], [7.11, 5.469, 5.395], [5.681, 2.199, 14.414], [1.753, 12.422, 1.537], [4.019, 9.705, 0.015], [1.714, 5.153, 2.834], [7.262, 10.797, 8.098], [11.321, 2.096, 4.376], [8.87, 13.364, 10.597], [3.717, 9.787, 8.138], [9.764, 10.687, 4.989], [8.462, 14.285, 13.644], [6.423, 7.055, 9.191], [0.305, 13.344, 9.485], [5.312, 0.081, 8.029]], "Te": [[8.468, 14.42, 4.744], [11.852, 13.215, 6.685], [3.319, 0.299, 11.359], [11.077, 12.328, 9.341], [3.545, 11.559, 10.031], [11.804, 10.425, 11.713], [5.686, 8.219, 1.24], [6.762, 2.289, 10.472], [10.249, 3.031, 2.294], [9.449, 1.207, 7.706], [3.599, 13.065, 7.048]]}}, "structure_relaxed_by_dft": {"cubic_cell_side_angstrom": 14.677, "positions_angstrom": {"Ge": [[8.063, 4.31, 11.568], [0.82, 4.665, 0.663], [4.244, 2.099, 7.775], [13.056, 2.269, 8.817], [8.977, 8.646, 5.548], [2.884, 10.416, 2.023], [12.239, 5.522, 14.546], [6.119, 11.709, 3.051], [11.537, 9.871, 3.694], [10.199, 13.048, 14.504], [5.969, 6.9, 6.887], [3.911, 3.191, 0.907], [14.535, 10.131, 3.885], [14.426, 13.342, 11.856], [8.12, 8.771, 8.92], [11.358, 5.842, 11.646], [0.795, 1.852, 2.593], [1.562, 13.244, 3.822], [7.579, 11.433, 10.432], [6.979, 4.1, 14.351], [7.723, 14.218, 1.32], [2.707, 7.725, 8.458], [14.364, 5.866, 9.21], [1.439, 0.812, 9.738]], "Se": [[6.363, 5.623, 12.616], [14.551, 2.342, 10.699], [4.754, 4.857, 2.417], [13.47, 0.794, 6.956], [1.582, 14.242, 13.162], [9.567, 5.48, 10.142], [10.979, 1.872, 9.844], [7.507, 10.085, 1.934], [1.33, 8.754, 2.689], [9.912, 7.93, 7.608], [14.367, 6.581, 14.571], [0.866, 11.648, 5.425], [12.878, 7.238, 10.487], [12.499, 0.005, 12.372], [2.98, 1.242, 1.88], [5.5, 11.247, 11.63], [12.291, 3.927, 12.74], [6.624, 12.841, 5.12], [11.823, 5.052, 2.139], [12.296, 14.149, 14.64], [13.095, 8.602, 4.965], [0.754, 3.539, 4.256], [8.691, 9.37, 11.145], [7.521, 1.322, 2.95], [9.861, 7.033, 3.991], [2.662, 4.316, 13.907], [1.563, 4.952, 10.388], [10.291, 10.763, 13.861], [12.963, 11.388, 2.583], [2.809, 6.959, 10.682], [4.564, 2.895, 5.557], [13.111, 11.347, 7.734], [14.315, 14.66, 3.408], [9.561, 12.868, 2.104], [14.105, 11.079, 12.527], [6.597, 8.823, 5.568], [10.38, 3.21, 6.006], [7.127, 4.862, 1.893], [10.492, 8.398, 2.183], [4.839, 3.515, 9.606], [9.085, 3.409, 13.54], [3.67, 6.407, 6.693], [0.423, 7.627, 7.782], [5.547, 13.258, 1.343], [10.718, 7.075, 13.582], [3.375, 14.433, 4.721], [14.241, 2.654, 0.728], [6.862, 3.227, 5.911], [1.916, 1.766, 7.634], [13.197, 4.399, 7.735], [4.199, 10.663, 3.966], [7.168, 5.486, 5.397], [5.644, 2.133, 14.389], [1.762, 12.452, 1.575], [4.042, 9.647, 0.104], [1.8, 5.115, 2.873], [7.293, 10.858, 8.148], [11.485, 1.916, 4.229], [8.88, 13.377, 10.719], [3.701, 9.844, 8.103], [9.794, 10.817, 5.013], [8.389, 14.375, 13.707], [6.44, 7.104, 9.183], [0.275, 13.417, 9.541], [5.356, 14.665, 8.037]], "Te": [[8.494, 14.524, 4.779], [11.946, 13.304, 6.776], [3.331, 0.175, 11.415], [11.038, 12.388, 9.45], [3.566, 11.629, 9.994], [11.73, 10.468, 11.762], [5.763, 8.321, 1.426], [6.865, 2.217, 10.526], [10.221, 3.032, 2.36], [9.508, 1.6, 7.705], [3.604, 13.085, 7.02]]}}, "run_times": ["melt and quench on a learned NEP in LAMMPS, and an anneal on PET-MAD-S 1.6, 6 runs (100 atoms): 1,053 to 1,115 s each on 4 vCPUs (AMD EPYC).", "r²SCAN+rVV10 relaxation in VASP, 6 runs (100 atoms): 324 to 1,462 s each on 16 vCPUs (AMD EPYC, Intel Xeon).", "r²SCAN response to a field in VASP, 4 runs (100 atoms): 1,225 to 3,462 s each on 16 vCPUs (AMD EPYC, Intel Xeon).", "r²SCAN+rVV10 force constants in VASP, 4 runs (100 atoms): 399 to 674 s each on 16 vCPUs (AMD EPYC, Intel Xeon).", "r²SCAN+rVV10 elastic constants in VASP, 6 runs (100 atoms): 802 to 1,593 s each on 16 vCPUs (AMD EPYC, Intel Xeon).", "HSE06 levels in VASP, 4 runs (100 atoms): 170 to 235 s each on 16 vCPUs (Intel Xeon).", "r²SCAN optical spectrum in VASP, 4 runs (100 atoms): 366 to 713 s each on 16 vCPUs (Intel Xeon)."]}